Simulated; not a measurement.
{"formula": "K2ZnI2Br2", "space_group": "Ama2", "property": "electric field gradients and quadrupole couplings", "method": {"name": "r²SCAN+rVV10", "program": "dft", "known_error": "In our tests on 74 crystals, 83 quadrupole couplings of various elements lay typically 10% from the measured ones, and within 25% four times in five, though small ones can be far off."}, "notes": ["The gradients are for atoms at rest. Vzz is the tensor's principal value of largest size. A coupling is the size of eQVzz/h, for the isotope's tabulated quadrupole moment Q (Stone, IAEA, INDC(NDS)-0833, 2021). A site's number counts its element's sites in the structure's order.", "Spin–orbit coupling is left out, which can move the gradients at and beside I. In our tests it moved some heavy elements' by next to nothing, and Bi's in Bi₂Se₃ by over half.", "The remaining notes are on the crystal's structure and ground state.", "The gap of a halide in r²SCAN+rVV10 is typically 25 to 35% too narrow, by our tests.", "With spin–orbit coupling a gap in r²SCAN+rVV10 is usually too narrow, so it needn't be nearer the real one than the gap without."], "structure": {"cell": {"a": 11.129, "b": 11.081, "c": 8.082}, "sites": [["K", "4a", 0, 0, 0], ["K", "4b", 0.25, 0.1841, 0.452], ["Zn", "4b", 0.25, 0.2811, 0.9508], ["I", "8c", 0.058, 0.2999, 0.1336], ["Br", "4b", 0.25, 0.0836, 0.8221], ["Br", "4b", 0.25, 0.43, 0.7306]], "relaxed_in": "r²SCAN+rVV10", "starting_structure": "a guess, made by putting other elements into a structure that a learned potential had relaxed, and scaling its cell"}, "values": {"sites": {"K1": {"Vzz_1e21_V_per_m2": -1.17, "asymmetry": 0.02, "isotope": "39K", "quadrupole_coupling_size_MHz": 1.7, "highest_NQR_line_MHz": 0.85}, "K2": {"Vzz_1e21_V_per_m2": -1.27, "asymmetry": 0.18, "isotope": "39K", "quadrupole_coupling_size_MHz": 1.84, "highest_NQR_line_MHz": 0.928}, "Zn": {"Vzz_1e21_V_per_m2": 0.197, "asymmetry": 0.53, "isotope": "67Zn", "quadrupole_coupling_size_MHz": 0.581, "highest_NQR_line_MHz": 0.166}, "I": {"Vzz_1e21_V_per_m2": 30.9, "asymmetry": 0.15, "isotope": "127I", "quadrupole_coupling_size_MHz": 514, "highest_NQR_line_MHz": 154}, "Br1": {"Vzz_1e21_V_per_m2": 21.4, "asymmetry": 0.06, "Vzz_axis": "towards a neighbouring Zn", "isotope": "79Br", "quadrupole_coupling_size_MHz": 160, "highest_NQR_line_MHz": 79.8}, "Br2": {"Vzz_1e21_V_per_m2": 19.1, "asymmetry": 0.19, "Vzz_axis": "towards a neighbouring Zn", "isotope": "79Br", "quadrupole_coupling_size_MHz": 143, "highest_NQR_line_MHz": 71.7}}}, "ground_state": {"method": "r²SCAN+rVV10", "program": "dft", "energy_above_hull_meV_per_atom": 0, "magnetic_order": "none"}, "notes_on_the_results": {"notes": ["By Löwdin's projections, Br1's p orbital along the axis of Vzz holds 1.80 electrons, and the two across it 1.95 each on average; Br2's p orbital along the axis of Vzz holds 1.80 electrons, and the two across it 1.95 each on average. These counts move charge from anions to cations, so they compare only between sites with like neighbours, and to about 0.03 electron. In our tests an imbalance of under 0.2 electron followed the gradient poorly."]}, "run_times": {"this_property": ["r²SCAN+rVV10 single point with electric field gradients (14 atoms, 96 k-points): 31 s on 16 vCPUs (Intel Xeon).", "r²SCAN+rVV10 single point (14 atoms, 96 k-points): 38 s on 16 vCPUs (Intel Xeon).", "Together these used 18 vCPU-minutes."]}}